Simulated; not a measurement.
{"formula": "Fe2RhPd3", "space_group": "Cmmm", "property": "Bader charges", "method": {"name": "r²SCAN, with Bader's analysis of the density", "program": "our DFT code", "known_error": "In our tests on over 100 crystals, our DFT code's and VASP's mean charges of an element differed by 0.01 e in the median, and by about 0.3 e at most, in perchlorates, where our DFT code's match a calculation with all the electrons."}, "notes": ["Sites are numbered by element in the order of the structure's list, and are given only where an element's atoms differ by 0.05 e or more.", "A Bader charge is not an oxidation state: in a salt it's usually smaller, and in an alloy it also counts how the atoms share the space.", "Our own script averages the atoms' charges, and gives any maximum of the density on a bond between two like atoms of a non-metal or metalloid to those atoms.", "Electrons between the atoms, as in an electride, count as an atom's unless the density has a maximum there.", "The remaining notes are on the crystal's structure and ground state.", "r²SCAN puts the magnetic metals Cr, Fe and Co too low in energy beside many of their compounds, so one that has been made can seem unstable, most of all where that element is among its competing phases.", "r²SCAN can give a metal moments that are too large, or that the real one lacks, and can choose the wrong order."], "caution": "The crystal's structure or ground state is in some doubt; see the notes after the results.", "values": {"mean_charges_e": {"Fe": 0.75, "Rh": -0.3, "Pd": -0.4}, "charges_of_unlike_sites_e": {"Pd1": -0.3, "Pd2": -0.45}, "mean_basin_volumes_Å3": {"Fe": 10.8, "Rh": 15.5, "Pd": 15.8}}, "structure": {"cell": {"a": 3.989, "b": 11.558, "c": 3.664}, "sites": [["Fe", "4i", 0, 0.3408, 0], ["Rh", "2c", 0.5, 0, 0.5], ["Pd", "2a", 0, 0, 0], ["Pd", "4j", 0, 0.1714, 0.5]], "relaxed_in": "r²SCAN", "starting_structure": "a calculated one from the Alexandria database"}, "ground_state": {"method": "r²SCAN", "program": "our DFT code", "energy_above_hull_meV_per_atom": 65, "magnetic_order": "ferromagnetic"}, "notes_on_the_results": {"notes": ["The remaining notes are on the crystal's structure and ground state.", "The ground state leaves out spin–orbit coupling, which is strong on Rh, and can change or remove the moments, and with them the order and any gap."]}, "run_times": {"this_property": ["Our DFT code, r²SCAN single point with Bader charges (6 atoms, 1,080 k-points, spin-polarised): 2.2 min on 4 vCPUs (Intel Xeon)."]}}